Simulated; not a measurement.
{"formula": "ZnTiO3", "space_group": "R3c", "property": "point defect", "of": {"defect": "interstitial O"}, "method": {"name": "r²SCAN supercell at one k-point, searched from several starting structures in PBEsol, relaxed in VASP, given its energies by single points in our DFT code, corrected for its size, and set against HSE06's band edges", "program": "VASP 6.6.1 for the supercells' structures, with our DFT code for their energies, our DFT code for the band edges and the permittivity, and pydefect 0.10.1 for the correction", "known_error": "This sort of defect wasn't checked systematically, but donors' levels deeper than 0.1 eV were 0.4 eV from measured ones on average, and anion vacancies' 0.6 eV; formation energies were 0.5 eV off for Schottky and Frenkel pairs, nearly all in halides, and a like calculation of neutral oxygen vacancies was 0.8 eV off. All those tests but the oxygen vacancies' had VASP's energies for the supercells, and not our DFT code's. The cells weren't relaxed again in our DFT code, which would usually change the energies only slightly. A capture's relaxation and emission peak are more sensitive to that."}, "notes": ["Charges from +2 to −2 were calculated, in a supercell of 80 atoms whose images lie 10.2 Å apart. There, at one mean-value k-point, away from Γ, VASP relaxed 17 defect structures with PBEsol, and then, with r²SCAN, the best at each charge that the defect held. A relaxation stops, often at its first step in the second functional, once it is predicted to gain under 4 meV more in the first or 8 meV in the second, and that gain is counted. One that runs out of steps may have up to 50 meV left. The size correction (after Kumagai and Oba) uses a static permittivity of 28 to 37 by axis.", "The remaining notes are on the crystal's structure and ground state.", "A real form can lie above another if it is made at high pressure or temperature. DFT can also misrank two forms, as r²SCAN puts rutile above anatase, and hcp Co above bcc.", "In a wide-gap oxide of Ti, V, Nb, Ta, Mo or W, the gap in r²SCAN is typically 0 to 15% below the measured edge of absorption, by our tests."], "values": {"host_band_gap_eV": 4.57, "stable_charges": [2, 1, 0, -2], "transition_levels": [{"charges": "+2/+1", "above_valence_band_eV": 0.63, "below_conduction_band_eV": 3.94}, {"charges": "+1/0", "above_valence_band_eV": 1.25, "below_conduction_band_eV": 3.32}, {"charges": "0/-2", "above_valence_band_eV": 2.38, "below_conduction_band_eV": 2.19}], "formation_energy_with_fermi_level_at_valence_band_top_eV": {"+2": 1.37, "+1": 2.0, "0": 3.25, "-1": 6.01, "-2": 8.01}, "formation_energy_with_fermi_level_in_mid_gap_eV": 3.25, "growth_for_these_energies": {"favours_the_defect": "most", "chemical_potentials_from_elements_at_0_K_eV": {"O": -1.1}, "in_equilibrium_with": ["the phases into which the crystal would decompose, in its place", "O₂ gas at 1000 K and 1 bar"]}, "opposite_growth": {"chemical_potentials_from_elements_at_0_K_eV": {"O": -3.27}, "in_equilibrium_with": ["the phases into which the crystal would decompose, in its place", "elemental Zn", "solid Zn₂Ti₃O₈ from the Materials Project"], "adds_to_formation_energy_eV": 2.17}, "unpaired_electrons": {"+2": 0, "+1": 1, "0": 0, "-2": 0}, "capture_of_a_carrier": {"charge_before": -1, "captures": "electron", "zero_phonon_line_eV": 2.56, "relaxation_energy_eV": 1.34, "mean_phonon_energy_meV": 67, "huang_rhys_factor": 20.0, "classical_barrier_to_nonradiative_capture_eV": 0.28, "emission_peak_if_radiative_eV": 1.22, "emission_width_at_300_K_eV": 0.76}}, "structure": {"cell": {"a": 5.083, "c": 13.752}, "sites": [["Zn", "6a", 0, 0, 0], ["Ti", "6a", 0, 0, 0.2204], ["O", "18b", 0.0429, 0.3434, 0.2829]], "relaxed_in": "r²SCAN", "starting_structure": "a calculated one from the Materials Project"}, "ground_state": {"method": "r²SCAN", "program": "our DFT code", "energy_above_hull_meV_per_atom": 35, "magnetic_order": "none"}, "notes_on_the_results": {"notes": ["Aligned by the mean electrostatic potential, HSE06's valence-band top lies 0.78 eV below r²SCAN's, and its conduction-band bottom 0.54 eV above r²SCAN's, whose gap is 3.25 eV with the supercell's settings. Unless it is said below, a deep level stays put while those edges move, so its depth changes by that edge's shift.", "The formation energies and levels are from single points in our DFT code with r²SCAN, at the same k-point, on the structures that VASP relaxed: the perfect cell's and the defect's at charges of +2, +1, 0, −1 and −2, and also as the trapped hole distorts it. The elements' energies are our DFT code's too, as the chemical potentials are. The structures, the spins, the orbitals that decide which states count and the relaxation that follows a capture are VASP's. So are r²SCAN's own gap and band edges above, and the energy by which the perfect crystal traps a carrier, which therefore compares only roughly with the energies here.", "The level (0/−2) takes more than one electron at once (negative U), and there the charge −1 lies 0.38 eV higher.", "At a charge of −2, it has 2 Ti at 1.89 to 1.99 Å, 1 Zn at 1.96 Å and 2 O at 2.19 to 2.24 Å. At a charge of 0, it has 1 O at 1.45 Å. At a charge of +1, with one unpaired electron and 69% of the atoms' spin on three O, it has 1 O at 1.37 Å. At a charge of +2, it has 1 O at 1.40 Å.", "These energies put the crystal 35 meV per atom above its competing phases of other formulas, so it is taken as level with them, which narrows the chemical potentials' range or fixes them. From its element at 0 K, whatever else that would form, it costs 1.10 eV less.", "At a charge of −1 the defect can capture an electron from the conduction-band bottom, which frees 2.56 eV. The atoms then move, by 3.3 amu^½ Å in mass-weighted distance, and give 1.34 eV to phonons, so the emission peaks at 1.22 eV. Of that relaxation, 0.34 eV is the correction for the cell's size, mostly for the ions' polarisation beyond it. The motion and its forces are only those within the cell. By the forces that set off that motion, the phonons' mean energy is 67 meV, and so the Huang–Rhys factor is 20. That makes the band 0.71 eV wide at half its height in the cold, and 0.76 eV at 300 K. The two states' parabolas cross 0.28 eV up, which is the classical barrier to capture without light. Any error in HSE06's gap passes into these energies. This capture is at the level (−1/−2), 2.00 eV above the valence-band top and 2.56 eV below the conduction-band bottom. That isn't among the levels above, since the state at a charge of −1 misses being stable by 0.38 eV where it comes nearest. In that state, with one unpaired electron and 83% of the atoms' spin on two O, it has 3 O at 1.96 to 2.38 Å, 2 Ti at 1.97 Å and 1 Zn at 2.09 Å. Stiff modes rule the phonons' mean energy, so the Huang–Rhys factor is a lower bound. The electron is taken from its band's edge, though by this method it first traps itself in this crystal, by 0.46 eV, which would lower the zero-phonon line by as much. In our tests in GaN, this method's emission peaks were 0.15 to 0.9 eV too low.", "O₂ is taken as no richer than at 1000 K and 1 bar, and all else is at 0 K. With the Fermi level less than 0.56 eV below the conduction-band bottom its energy is below zero, so it would form until it had pushed the Fermi level back.", "The level (+2/+1) lies inside r²SCAN's own valence band, and would leave the gap if it moved with that edge to HSE06's. Each charge's spin was chosen in PBEsol, at a k-point that splits degenerate levels, so a higher one may be the true one. Only its likeliest places were calculated, so a lower one may have been missed. Only the nearest neighbours are listed, so longer bonds may be left out. In such a compound of Ti, HSE06's gap may be too wide as well as too narrow, and the levels' depths err with it. The edges' error also passes into the formation energies of charged states, and of those with a shallow or localised carrier.", "The remaining notes are on the crystal's structure and ground state.", "Another structure of this formula, one from the Materials Project in space group R-3, lies 26 meV per atom below the crystal."]}, "run_times": {"this_property": ["Our DFT code, r²SCAN single point, 8 runs: from 6 s (10 atoms, 108 k-points) to 53 s (81 atoms, 1 k-point, spin-polarised, charged cell) on 4 vCPUs (Intel Xeon), summing to 4.1 min.", "Our DFT code, HSE06 single point with band energies (10 atoms, 4×4×4 k-mesh, bands at 2 k-points): 19 s on 16 vCPUs (AMD EPYC).", "Our DFT code, r²SCAN single point with band energies, 2 runs (10 atoms, 6×6×6 k-mesh): 6 s (bands at 18 k-points) and 11 s (bands at 4 k-points) on 4 vCPUs (AMD EPYC).", "Our DFT code, r²SCAN DFPT Γ-point phonons, permittivity and Born charges with their ground state (10 atoms, 108 k-points, further k-points of its own for the field's response): 24 s on 4 vCPUs (AMD EPYC 9R45).", "pydefect, finite-size charge corrections, 26 runs: 2 to 3 s each on 4 vCPUs (AMD EPYC), summing to 58 s.", "Its runs, timed or not, include those on the perfect crystal, and any on an element, but not those behind its hull of competing phases."]}}